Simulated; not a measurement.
{"material": "amorphous SiO₂/largely crystalline HfO₂ with an oxide layer of 75% Sr and 25% Sn", "family": "dipole layers between amorphous silica and largely crystalline hafnia", "design": {"dopant": "Sr", "codopant": "Sn", "share": 25}, "added_cations_1e14_per_cm2": {"Sn": 1.81, "Sr": 5.44}, "method": "Learned potentials made this structure. NEP89 quenched the two films, and PET-MAD relaxed them, and then, with every mass set to 25 u, melted the middle of the stack at 5000 K, held it at 3200 K for 4.5 ps, cooled it to 1400 K in 9 ps and then to 100 K, and relaxed it. r²SCAN at 500 eV (PAW, Γ point, dipole correction) then relaxed it for up to 12 steps, towards 0.12 eV/Å. Atoms tagged 0 stayed where the potentials put them, and those tagged 2 moved as one body. The undoped stacks' and crystalline oxides' values were calculated beforehand in the DFT code, with the same PAW files. A threshold shift is the vacuum step of a blank, which is the same stack with a layer of HfO₂, less this stack's.", "check_against_measurements": "This method missed its check: for six elements, differences between mean shifts were 0.32 V off, where 0.25 was allowed and predicting no change gives 0.44. That supports a large change's direction, and not its size. The other quantities are unchecked. No measured shift was compared for Sn. Measured with Sr alone, in other stacks: the most negative of five caps of unknown dose (Kirsch et al., Applied Physics Letters, 2008), whose shifts were 0.25 to 0.6 V in size (Sivasubramani et al., VLSI Symposium 2007).", "limits": "There is no silicon channel, gate metal or fixed charge, and the layer was put at the interface by hand. The potentials have no explicit long-range electrostatics. PET-MAD's energies favour large dipoles more than r²SCAN's do, so it probably exaggerates differences between layers. The slab's free faces can set its gap. The melt's height is fixed by an assumed volume for each oxide, which the added thickness mostly repeats.", "note": "This is one small glass. Its step scatters from glass to glass by 0.6 to 1.2 V, depending on the layer, so only the mean of many is a prediction. A state's shares are as the DFT code divides it among the atoms, and another division would give other shares.", "zero_of_the_shifts": "The blank only adds HfO₂ to HfO₂, which should shift nothing, yet its vacuum step lies 0.26 ± 0.05 V from that of the stack with no layer, for an unknown cause. So the zero of these shifts is unsure by about that much, and those from the blank were mostly more negative than the measured ones.", "threshold_shift_of_all_cells_V": {"mean": -0.89, "standard_error": 0.088, "cells": 121, "mean_from_the_stack_with_no_layer": -0.623}, "r2SCAN": {"vacuum_step_hafnia_less_silica_eV": -0.937, "slab_gap_eV": 3.348, "highest_filled_state_shares": {"Si": 0.04, "O": 0.95, "Hf": 0.0, "Sr": 0.01, "Sn": 0.0}, "lowest_empty_state_shares": {"Si": 0.01, "O": 0.55, "Hf": 0.1, "Sr": 0.04, "Sn": 0.29}, "threshold_shift_V": -0.456, "largest_force_left_eV_per_angstrom": 0.078, "dopants": {"Sn": {"effective_coordination_number": 5.32, "oxygen_bond_angstrom": 2.054, "share_of_its_oxygens_on_Si": 0.3, "share_of_its_oxygens_on_Hf": 0.7}, "Sr": {"effective_coordination_number": 5.11, "oxygen_bond_angstrom": 2.544, "share_of_its_oxygens_on_Si": 0.55, "share_of_its_oxygens_on_Hf": 0.55}}, "Si_O_Si_bridges": 42, "oxygens_on_one_Si": 12, "O_O_bonds": 0}, "structure_from_the_learned_potentials": {"cell_angstrom": [10.5, 10.5, 29.0], "elements": "Si O O O O O O O O O Si Si O Si O O O O O Si O O Si Si Si O O Si O O O O O Si Si Si Si O O O Si O Si O O Si O Si O O O O O O O Si Si O O Si O Si Si O O Si O O O O O Si Hf Hf O Hf Hf O O O Hf O Hf O O O O O O O O O O O Hf Hf O O O O O O O O O O O Hf O O O Hf O Hf Hf O Hf O O Hf O Hf Hf O O Hf O O Hf O O Hf Hf O Hf O O O Hf O Hf O O Hf Sr Sr Sr O Sn Sr O O O O O O O Sr Sn O O Sr", "tags": "010010000000111110100001100110100011110101010110101010110010011000011110111212122212222222211122112221121221121212111212122211122111212111121221111111111111111111", "positions_angstrom": [[1.001, 0.464, 6.262], [0.758, 9.123, 9.943], [0.733, 9.462, 5.635], [10.414, 1.648, 5.92], [2.758, 7.549, 10.727], [9.079, 9.995, 8.599], [3.467, 5.588, 7.474], [7.79, 6.24, 5.274], [2.524, 7.428, 5.648], [0.857, 7.606, 7.586], [3.625, 1.691, 6.725], [9.263, 5.832, 5.856], [8.552, 4.506, 13.657], [4.338, 0.515, 14.702], [5.67, 10.098, 14.773], [6.72, 5.96, 11.693], [7.711, 4.885, 9.608], [1.061, 4.887, 7.823], [4.403, 1.806, 15.741], [0.24, 6.236, 8.216], [2.949, 3.075, 7.212], [9.174, 3.035, 7.953], [0.988, 7.881, 5.984], [6.209, 5.339, 10.242], [1.898, 3.554, 11.131], [4.939, 6.402, 5.325], [7.831, 2.153, 5.896], [9.613, 2.209, 11.066], [0.316, 6.518, 9.817], [4.55, 7.909, 7.406], [4.727, 1.129, 10.556], [6.599, 3.22, 7.953], [0.977, 0.293, 7.867], [2.572, 4.368, 8.086], [8.507, 2.888, 13.968], [0.045, 10.349, 9.16], [5.819, 6.916, 12.707], [7.566, 9.183, 10.482], [10.41, 6.859, 5.264], [5.142, 8.26, 11.997], [3.802, 6.824, 6.441], [8.231, 2.497, 10.251], [9.294, 2.764, 6.33], [5.294, 4.116, 10.558], [5.089, 1.95, 6.058], [3.926, 8.658, 10.972], [2.509, 4.002, 9.674], [7.906, 3.385, 8.93], [0.195, 3.456, 11.06], [3.947, 0.714, 7.959], [3.113, 9.893, 11.702], [9.305, 6.053, 7.48], [10.355, 0.961, 10.361], [6.349, 5.993, 7.436], [2.334, 4.458, 12.354], [3.565, 0.945, 11.691], [7.565, 9.588, 8.929], [6.233, 4.165, 5.499], [0.554, 7.46, 12.158], [6.339, 5.727, 5.829], [6.504, 0.295, 8.704], [4.946, 0.28, 9.154], [1.107, 7.741, 10.697], [2.498, 0.951, 5.814], [7.126, 8.416, 7.91], [6.422, 2.822, 6.366], [9.533, 4.225, 5.604], [9.715, 6.89, 15.12], [5.624, 6.741, 9.611], [2.39, 1.996, 11.419], [4.543, 9.264, 9.612], [5.906, 7.376, 8.141], [1.833, 8.799, 19.528], [8.839, 8.402, 19.518], [7.12, 0.846, 16.992], [8.771, 7.069, 23.308], [5.171, 4.196, 19.122], [1.767, 8.323, 21.723], [5.16, 9.08, 17.49], [1.77, 0.349, 21.918], [3.52, 9.736, 22.207], [5.27, 8.324, 21.725], [7.114, 9.473, 16.223], [0.023, 5.919, 23.731], [3.52, 3.112, 23.678], [8.77, 5.597, 21.921], [0.02, 8.359, 23.68], [5.268, 3.073, 21.722], [7.016, 3.111, 23.677], [7.019, 8.362, 23.683], [3.521, 0.672, 23.732], [3.212, 7.701, 18.483], [0.805, 7.086, 19.142], [4.6, 6.082, 13.258], [3.52, 4.484, 22.207], [0.02, 9.734, 22.209], [6.849, 3.906, 17.747], [1.019, 5.22, 17.21], [0.021, 3.111, 23.676], [7.019, 0.672, 23.736], [1.77, 3.074, 21.722], [6.996, 7.359, 16.356], [10.47, 9.663, 20.033], [3.521, 5.922, 23.734], [3.47, 4.783, 20.089], [8.769, 8.324, 21.725], [5.272, 0.348, 21.917], [3.175, 8.755, 16.685], [1.47, 2.201, 16.226], [5.269, 5.598, 21.918], [4.176, 4.702, 17.414], [7.02, 9.734, 22.211], [1.21, 8.254, 16.527], [1.772, 7.069, 23.305], [8.502, 4.536, 18.812], [7.022, 9.108, 19.853], [5.137, 8.301, 19.367], [8.769, 0.347, 21.922], [8.451, 9.808, 14.902], [5.271, 1.819, 23.305], [7.004, 4.432, 20.122], [8.77, 1.82, 23.307], [5.27, 7.069, 23.307], [7.018, 5.923, 23.731], [3.615, 9.498, 20.17], [6.245, 2.467, 16.512], [9.5, 2.836, 18.163], [0.021, 0.672, 23.732], [1.771, 1.821, 23.305], [10.479, 4.492, 20.018], [9.118, 8.862, 17.564], [1.688, 5.092, 19.169], [7.019, 4.485, 22.207], [8.793, 6.549, 18.796], [0.021, 4.485, 22.206], [9.017, 5.031, 16.709], [4.226, 1.216, 13.181], [7.075, 7.377, 13.639], [10.203, 6.989, 17.056], [1.773, 5.599, 21.915], [5.219, 6.207, 16.685], [3.516, 8.363, 23.677], [8.769, 3.073, 21.723], [2.951, 1.806, 17.544], [9.2, 5.898, 11.703], [7.337, 9.868, 12.743], [0.022, 10.456, 15.913], [4.816, 2.327, 18.273], [0.011, 3.518, 16.584], [2.27, 6.478, 13.701], [7.01, 2.464, 14.448], [1.953, 3.022, 18.712], [9.576, 2.497, 15.123], [6.19, 4.98, 15.381], [5.593, 6.436, 18.769], [2.235, 10.433, 18.04], [9.024, 2.018, 12.605], [5.008, 3.782, 12.912], [7.91, 6.008, 15.065], [3.033, 10.189, 15.19], [3.797, 7.186, 15.685], [0.208, 1.905, 20.011]]}, "structure_after_r2SCAN": {"cell_angstrom": [10.5, 10.5, 29.0], "elements": "Si O O O O O O O O O Si Si O Si O O O O O Si O O Si Si Si O O Si O O O O O Si Si Si Si O O O Si O Si O O Si O Si O O O O O O O Si Si O O Si O Si Si O O Si O O O O O Si Hf Hf O Hf Hf O O O Hf O Hf O O O O O O O O O O O Hf Hf O O O O O O O O O O O Hf O O O Hf O Hf Hf O Hf O O Hf O Hf Hf O O Hf O O Hf O O Hf Hf O Hf O O O Hf O Hf O O Hf Sr Sr Sr O Sn Sr O O O O O O O Sr Sn O O Sr", "tags": "010010000000111110100001100110100011110101010110101010110010011000011110111212122212222222211122112221121221121212111212122211122111212111121221111111111111111111", "positions_angstrom": [[1.001, 0.464, 6.262], [0.791, 9.147, 9.902], [0.733, 9.462, 5.635], [10.414, 1.648, 5.92], [2.785, 7.607, 10.722], [9.079, 9.995, 8.599], [3.467, 5.588, 7.474], [7.79, 6.24, 5.274], [2.524, 7.428, 5.648], [0.857, 7.606, 7.586], [3.625, 1.691, 6.725], [9.263, 5.832, 5.856], [8.647, 4.53, 13.498], [4.49, 0.616, 14.538], [5.825, 10.226, 14.633], [6.757, 6.05, 11.662], [7.72, 4.883, 9.608], [1.061, 4.887, 7.823], [4.548, 1.901, 15.577], [0.24, 6.236, 8.216], [2.949, 3.075, 7.212], [9.174, 3.035, 7.953], [0.988, 7.881, 5.984], [6.226, 5.349, 10.264], [1.888, 3.615, 11.117], [4.939, 6.402, 5.325], [7.831, 2.153, 5.896], [9.638, 2.232, 11.004], [0.359, 6.54, 9.808], [4.55, 7.909, 7.406], [4.73, 1.195, 10.473], [6.599, 3.22, 7.953], [0.977, 0.293, 7.867], [2.572, 4.368, 8.086], [8.601, 2.93, 13.86], [0.045, 10.357, 9.145], [5.836, 7.035, 12.634], [7.588, 9.133, 10.457], [10.41, 6.859, 5.264], [5.173, 8.394, 11.951], [3.802, 6.824, 6.441], [8.227, 2.467, 10.222], [9.294, 2.764, 6.33], [5.343, 4.12, 10.638], [5.089, 1.95, 6.058], [3.927, 8.74, 10.964], [2.542, 4.042, 9.674], [7.906, 3.385, 8.93], [0.196, 3.489, 10.971], [3.947, 0.714, 7.959], [3.12, 9.994, 11.664], [9.305, 6.053, 7.48], [10.383, 0.977, 10.326], [6.349, 5.993, 7.436], [2.251, 4.538, 12.345], [3.596, 1.041, 11.622], [7.565, 9.588, 8.929], [6.233, 4.165, 5.499], [0.563, 7.564, 12.12], [6.339, 5.727, 5.829], [6.504, 0.295, 8.704], [4.951, 0.292, 9.132], [1.142, 7.783, 10.666], [2.498, 0.951, 5.814], [7.126, 8.416, 7.91], [6.422, 2.822, 6.366], [9.533, 4.225, 5.604], [9.828, 6.974, 14.807], [5.61, 6.725, 9.598], [2.394, 2.07, 11.416], [4.54, 9.286, 9.581], [5.906, 7.376, 8.141], [1.96, 8.975, 19.245], [9.0, 8.524, 19.218], [7.301, 0.84, 16.941], [8.915, 7.244, 22.984], [5.328, 4.326, 18.882], [1.912, 8.499, 21.399], [5.295, 9.133, 17.207], [1.915, 0.524, 21.594], [3.664, 9.911, 21.883], [5.414, 8.499, 21.401], [7.322, 9.522, 16.053], [0.167, 6.095, 23.407], [3.664, 3.288, 23.354], [8.914, 5.772, 21.597], [0.164, 8.534, 23.356], [5.413, 3.248, 21.398], [7.16, 3.287, 23.353], [7.164, 8.537, 23.359], [3.666, 0.848, 23.408], [3.325, 7.81, 18.24], [0.902, 7.273, 18.816], [4.577, 6.203, 13.097], [3.664, 4.66, 21.883], [0.164, 9.909, 21.885], [7.003, 4.007, 17.476], [1.182, 5.37, 16.884], [0.165, 3.286, 23.352], [7.163, 0.847, 23.412], [1.915, 3.249, 21.398], [7.199, 7.417, 16.218], [10.604, 9.838, 19.722], [3.665, 6.097, 23.41], [3.607, 4.935, 19.783], [8.913, 8.499, 21.401], [5.416, 0.523, 21.593], [3.307, 8.846, 16.427], [1.666, 2.364, 15.918], [5.413, 5.774, 21.594], [4.329, 4.791, 17.144], [7.164, 9.91, 21.887], [1.354, 8.333, 16.168], [1.916, 7.244, 22.981], [8.674, 4.67, 18.543], [7.174, 9.215, 19.512], [5.272, 8.416, 19.107], [8.913, 0.523, 21.598], [8.586, 9.938, 14.688], [5.415, 1.994, 22.981], [7.162, 4.593, 19.825], [8.914, 1.995, 22.983], [5.414, 7.244, 22.983], [7.163, 6.098, 23.407], [3.764, 9.669, 19.848], [6.408, 2.435, 16.432], [9.651, 2.951, 17.892], [0.165, 0.847, 23.408], [1.915, 1.996, 22.981], [10.634, 4.673, 19.688], [9.283, 8.998, 17.257], [1.846, 5.279, 18.846], [7.163, 4.66, 21.883], [8.934, 6.679, 18.494], [0.165, 4.66, 21.882], [9.184, 5.136, 16.448], [4.361, 1.335, 13.048], [7.097, 7.524, 13.548], [10.321, 7.123, 16.749], [1.917, 5.774, 21.591], [5.353, 6.325, 16.456], [3.66, 8.538, 23.353], [8.913, 3.249, 21.399], [3.092, 1.945, 17.289], [9.214, 6.038, 11.648], [7.388, 10.027, 12.622], [0.214, 10.587, 15.55], [4.952, 2.426, 18.084], [0.189, 3.631, 16.34], [2.238, 6.575, 13.655], [7.124, 2.52, 14.398], [2.08, 3.192, 18.402], [9.724, 2.554, 14.962], [6.275, 5.142, 15.089], [5.709, 6.536, 18.536], [2.341, 10.57, 17.757], [9.063, 2.009, 12.531], [5.06, 3.908, 13.026], [8.026, 6.089, 14.86], [3.167, 10.295, 14.963], [3.923, 7.278, 15.467], [0.358, 2.037, 19.704]]}, "run_times": ["melt and quench of 2 cells with the learned potential PET-MAD, 64 runs (162 atoms): 2,131 to 4,715 s each on 4 vCPUs (AMD EPYC, Intel Xeon).", "r²SCAN relaxation, 127 runs (162 atoms): 116 to 2,075 s each on 16 vCPUs (AMD EPYC, Intel Xeon).", "HSE06 single point, 3 runs (162 atoms): 518 to 958 s each on 16 vCPUs (AMD EPYC)."]}